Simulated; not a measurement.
{"formula": "Ba3NF3", "space_group": "P2_1/m", "property": "band gap under pressure", "method": {"name": "r²SCAN, from cells of slightly less and more volume with the shape and atoms relaxed, at 0 K", "program": "dft", "known_error": "In our tests of r²SCAN on nine mostly stiff crystals without moments, the gap's dE/d ln V was on average 1.0 eV from the measured one and its dE/dP 7 meV per GPa, though a soft crystal's error per GPa can be many times that."}, "notes": ["The remaining notes are on the crystal's structure and ground state.", "The gap in r²SCAN is typically 20 to 30% too narrow, by our tests."], "structure": {"cell": {"a": 7.602, "b": 4.052, "c": 10.602, "beta": 102.14}, "sites": [["Ba", "2e", 0.0831, 0.25, 0.3677], ["Ba", "2e", 0.2247, 0.25, 0.9244], ["Ba", "2e", 0.5933, 0.25, 0.3453], ["N", "2e", 0.1675, 0.25, 0.657], ["F", "2e", 0.0103, 0.25, 0.108], ["F", "2e", 0.5544, 0.25, 0.0977], ["F", "2e", 0.6478, 0.25, 0.6053]], "relaxed_in": "r²SCAN", "starting_structure": "a calculated one from the Alexandria database"}, "values": {"gap_slope_with_pressure_meV_per_GPa": -22.6, "gap_slope_with_log_volume_eV": 1.05, "least_direct_gap_slope_with_log_volume_eV": 1.13, "hydrostatic_bulk_modulus_GPa": 46.4}, "ground_state": {"method": "r²SCAN", "program": "dft", "energy_above_hull_meV_per_atom": 41, "band_gap_eV": 1.55, "magnetic_order": "none"}, "notes_on_the_results": {"notes": ["With 2% less and more volume (steps of 0.02 in ln V), and the shape and atoms relaxed, the pressure changes by +0.98 and −0.88 GPa, which is a bulk modulus of 46.4 GPa. Each 1% of volume changes a by 0.39%, b by 0.23% and c by 0.34%, and the angles too.", "The r²SCAN gap changes by −21 meV when squeezed and by +21 meV when stretched, so dE/d ln V is 1.05 eV and dE/dP is −22.6 meV per GPa.", "The least direct gap changes by −22 meV when squeezed and by +23 meV when stretched, so its dE/d ln V is 1.13 eV and its dE/dP is −24.3 meV per GPa."]}, "run_times": {"this_property": ["r²SCAN relaxation in a fixed cell, 7 runs (14 atoms, 120 k-points): from 11 s (2 steps) to 16 s (5 steps) on 16 vCPUs (AMD EPYC), summing to 99 s.", "r²SCAN single point with band energies, 3 runs (14 atoms, 30 k-points, bands at 59 k-points): 7 to 9 s each on 16 vCPUs (AMD EPYC), summing to 23 s.", "Together these used 33 vCPU-minutes."]}}